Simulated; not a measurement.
{"formula": "ZnPuF5", "space_group": "C2/c", "property": "orbital make-up of the electronic states", "method": {"name": "r²SCAN+U (U = 1 eV on Pu), with Löwdin's projections of the states", "program": "dft", "known_error": "We haven't tested it with a U on an f shell, and without a U another choice of orbitals often changes a share by 10 to 60% of itself, and typically moves a centre by 0.1 eV, or by 0.3 for an early metal's d and 0.7 for a metal's p."}, "notes": ["The DFT code projects the states on free atoms' orbitals, made orthogonal by Löwdin's method, and our own script averages over energy, so counts and shares are approximate.", "A shell's centre is the mean energy of the middle 80% of its filled states, over all its element's atoms, and its marks are the means around their 10% and 90% points. Its count includes its share of the bonds, so a formally empty shell has one too.", "What a shell has below the lowest energy that is counted, as in the 2s bands of N, O and F, is left out, so its count can be short.", "In our tests against measurement (in arXiv:1505.05245 and arXiv:2007.11150), r²SCAN put the d states of Zn and Cd 1.6 to 3.2 eV too high.", "Energies are from the valence-band top, and states are counted down to −12 eV, or −17 for Zn 3d. A shell may have gaps between its marks, so its centre is a mean and needn't be a level. Weight in a distant band can pull a mark far out, and the centre too.", "The U lowers the filled states of the shell that it acts on and raises the empty ones, so these figures depend on its size.", "In reality the 5f states of Pu are much changed by spin–orbit coupling and by correlation, which are left out, so their figures are only a rough guide.", "The shares of the highest filled and the lowest empty state are means over any states that are degenerate with them. Those within 0.3 eV can differ, since a flatter band nearby can outweigh that state.", "The rest of the states lies in shells that aren't named, such as most elements' outer s, or in no orbital, as between the atoms. Most metals' empty p shells aren't projected on, so their neighbours' counts and shares take in part of that weight.", "The d shell of Pu is wide enough to take in part of the neighbours' states, so its weight in the filled states can be too high.", "The remaining notes are on the crystal's structure and ground state.", "With spin–orbit coupling a gap in r²SCAN+U is usually too narrow, so it needn't be nearer the real one than the gap without.", "r²SCAN+U can choose the wrong magnetic order, or give one to a crystal that really has none."], "caution": "The crystal's structure or ground state is in some doubt; see the notes after the results.", "structure": {"cell": {"a": 9.261, "b": 6.7, "c": 7.883, "beta": 115.42}, "sites": [["Zn", "4a", 0, 0, 0], ["Pu", "4e", 0, 0.4481, 0.25], ["F", "4e", 0, 0.09, 0.25], ["F", "8f", 0.0151, 0.3061, 0.9733], ["F", "8f", 0.2329, 0.0281, 0.6225]], "relaxed_in": "r²SCAN+U (U = 1 eV on Pu)", "starting_structure": "a calculated one from the Alexandria database"}, "values": {"filled_shells": {"Zn 3d": {"electrons_per_atom": 10.0, "centre_eV": -5.58, "lower_mark_eV": -7.2, "upper_mark_eV": -3.6}, "Pu 6d": {"electrons_per_atom": 0.9, "centre_eV": -5.83, "lower_mark_eV": -7.4, "upper_mark_eV": -4.3}, "Pu 5f": {"electrons_per_atom": 5.2, "centre_eV": -0.39, "lower_mark_eV": -2.5, "upper_mark_eV": 0.0}, "F 2p": {"electrons_per_atom": 5.6, "centre_eV": -5.31, "lower_mark_eV": -7.1, "upper_mark_eV": -4.0}}, "shares_within_0.3_eV_of_the_valence_band_top_percent": {"Pu 5f": 96, "F 2p": 3, "the rest": 1}, "shares_within_0.3_eV_of_the_conduction_band_bottom_percent": {"Pu 5f": 94, "F 2p": 3, "Pu 6d": 1, "the rest": 2}, "shares_of_the_highest_filled_state_percent": {"Pu 5f": 98, "F 2p": 2, "the rest": 1}, "shares_of_the_lowest_empty_state_percent": {"Pu 5f": 94, "F 2p": 2, "Pu 6d": 2, "the rest": 2}}, "ground_state": {"method": "r²SCAN+U", "program": "dft", "energy_above_hull_meV_per_atom": 98, "magnetic_order": "antiferromagnetic", "kind_of_order_is_decided_in_this_method": false}, "notes_on_the_results": {"notes": ["The remaining notes are on the crystal's structure and ground state.", "The ground state's moments on plutonium are the spins alone, without the orbital moments that spin–orbit coupling brings. The real moments on plutonium, and their order, may be quite different, or they may vanish.", "The magnetic order is undecided, since the lowest states are too close to rank with confidence.", "The gap depends on the order: in r²SCAN+U and on the same k-points, another state, with a net moment of 5.0 μB per formula unit, has a gap that is 0.10 eV narrower.", "The electrons with a U may settle in several states, and this is the lowest that a search found in this cell."]}, "run_times": {"this_property": ["r²SCAN+U single point with density of states (14 atoms, 100 k-points, 968-point k-mesh for the density of states, spin-polarised): 2.7 min on 16 vCPUs (Intel Xeon)."]}}